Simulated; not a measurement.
{"formula": "Bi2Te3", "space_group": "R-3m", "property": "the optical frequencies, with the atoms that move in each", "method": {"name": "lattice dynamics at Γ, starting from the crystal as relaxed in vdW-DF2", "program": "VASP 6.6.1", "run_in": "vdW-DF2", "as_run": ["VASP calculated the vibrations at Γ from displacements in vdW-DF2, for the relaxed crystal."], "in_general": "The harmonic frequencies at the zone centre of the primitive cell are calculated in the ground state's own method and magnetic order, for a metal or an insulator. They leave out the longitudinal shift, anharmonicity and the rest of the zone, so they can't show that a crystal is stable. Against 15 or more crystals' measurements, r²SCAN's and HSE06's highest frequency was typically 2 or 3% off, more if soft. Our DFT code gives the force constants, or VASP the forces on displaced atoms, from which our own scripts take them. The scripts impose the crystal's symmetry and the acoustic sum rule, and find the modes."}, "notes": ["VASP calculated the vibrations at Γ from displacements in vdW-DF2, for the relaxed crystal."], "values": {"lowest_optical_vibration_at_Γ_in_cm⁻¹": 31, "highest_vibration_at_Γ_without_the_longitudinal_shift_in_cm⁻¹": 125}, "structure": {"cell": {"a": 4.615, "c": 32.841}, "sites": [["Bi", "6c", 0, 0, 0.3984], ["Te", "3a", 0, 0, 0], ["Te", "6c", 0, 0, 0.2153]], "relaxed_in": "vdW-DF2", "starting_structure": "a measured one from the Crystallography Open Database"}, "notes_on_the_results": {"notes": ["Optical vibrations at Γ in cm⁻¹, each with the element that has the largest share of its kinetic energy: 31 (×2, 72% Bi), 36 (×2, 58% Te), 53 (56% Bi), 88 (×2, 94% Te), 93 (90% Te), 93 (×2, 72% Te), 116 (62% Te), 125 (56% Te). In a polar crystal these are the transverse frequencies.", "Each element's frequency in cm⁻¹, if one of its atoms moved in every primitive cell, all in step, with the other atoms held, as a root mean square over sites and directions: Bi 61 and Te 78. The root mean square of all the frequencies at Γ, with the three acoustic ones as zero, is 72 cm⁻¹."]}, "run_times": {"this_calculation": ["VASP, vdW-DF2 forces in one displaced cell for Γ phonons, 10 runs (5 atoms): from 80 s (242 k-points) to 4.8 min (800 k-points) on 16 vCPUs, summing to 32 min."]}}